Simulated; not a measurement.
{"formula": "K5AuO2Te", "space_group": "P4/mmm", "property": "lattice thermal conductivity", "of": {"temperature_K": 600}, "method": {"name": "the phonons' Boltzmann equation with three-phonon, four-phonon and isotope scattering, and wave-like tunnelling between branches, on forces from r²SCAN+rVV10", "program": "The DFT code, phono3py 4.13 and FourPhonon 1.3, with our own scripts for the force constants", "known_error": "In our tests near 300 K, some in PBEsol, crystals that were too anharmonic for this method or had imaginary modes came out at 0.3 to 4 times the measured value."}, "notes": ["The crystal is taken as perfectly ordered, and any mixing of its elements on one kind of site, as in a solid solution, would usually lower the conductivity, and greatly if their masses differ widely.", "An element's sites are numbered in the order in which the structure lists them.", "Wavevectors q are in the reciprocal axes of the conventional cell.", "The values leave out spin–orbit coupling.", "The remaining notes are on the crystal's structure and ground state.", "In our tests on compounds of Rh, Ir, Pd, Pt or Au with oxygen or a halogen, the gap in r²SCAN+rVV10 was typically 30 to 50% narrower than HSE06's, which may itself be too wide.", "With spin–orbit coupling a gap in r²SCAN+rVV10 is usually too narrow, so it needn't be nearer the real one than the gap without."], "caution": "Some of these results are doubtful; see the notes after them.", "values": {"conductivity_W_per_m_K": null}, "structure": {"cell": {"a": 5.337, "c": 9.182}, "sites": [["K", "1a", 0, 0, 0], ["K", "4i", 0, 0.5, 0.2611], ["Au", "1b", 0, 0, 0.5], ["O", "2g", 0, 0, 0.2823], ["Te", "1c", 0.5, 0.5, 0]], "relaxed_in": "r²SCAN+rVV10", "starting_structure": "a calculated one from the Open Quantum Materials Database"}, "ground_state": {"method": "r²SCAN+rVV10", "program": "dft", "energy_above_hull_meV_per_atom": 0, "magnetic_order": "none"}, "notes_on_the_results": {"notes": ["The conductivity isn't settled, since in displacements as large as thermal motion's at 600 K the cubic forces are 36.1% of the harmonic ones, and we trust force constants of the lattice at rest only up to 30%. The fitted force constants give no imaginary phonon.", "Its phonons' widths are on average 8.3% of their frequencies, where we trust this perturbation theory only up to 8%. Without four-phonon scattering, whose calculated rates are unsure once they are so high, the mean width would be 4.3%. The solution itself came to 0.92 W/(m K), as a mean over directions. That and the figures below may be far off, and count as no values. In our tests, crystals that were too anharmonic mostly came out at 0.4 to 0.9 times their measured conductivities, but CuI at 4 times. The force constants were fitted to the forces in 86 randomly displaced supercells, with Born charges found by perturbation theory with r²SCAN.", "By direction, the solution came to 0.88 W/(m K) in the plane of a and b, and 0.98 along c.", "The heat capacity is 1.40 MJ/(m³ K). In displacements as large as classical thermal motion's, the cubic forces are 36% of the harmonic ones. The strongest bonds set that figure, which says little of a loosely held atom. Over all the modes, most of which carry little heat, the phonons' widths are on average 8.3% of their frequencies, and would be 4.3% without four-phonon scattering. Four-phonon collisions make 24% of the scattering of those that carry the heat.", "Half of the heat is carried by phonons below 38 cm⁻¹, and nine tenths below 119, in a spectrum that reaches 605 and whose widest gap runs from 307 to 536. Half is carried by free paths of over 7.1 nm, in modes that hold 1.6% of the heat capacity. Half is carried by phonons that are faster than 1.7 km/s, and half by those that live longer than 4.0 ps. These medians follow whichever modes still carry the heat, so more scattering can raise them.", "By frequency, in steps of 20 cm⁻¹ from zero, the shares of the heat are 22, 32, 18, 7, 7, 5, 4 and 1%, with 5% above 160. By branch, counted from the lowest at each wavevector, the first 6 carry 26, 21, 22, 4, 4 and 1%, and the other 21 together 23%.", "These are the 8 modes with the largest shares of the heat on this mesh of 1,183 wavevectors, each with its number of equivalent wavevectors, its frequency, speed and lifetime, and their joint share: branch 3 at q = (1/13, 0, 0), ×4, 18 cm⁻¹, 3.6 km/s, 20 ps, 3.3%; branch 3 at q = (1/13, 0, 1/7), ×8, 25 cm⁻¹, 3.6 km/s, 11 ps, 3.2%; branch 1 at q = (1/13, 0, 0), ×4, 8 cm⁻¹, 1.6 km/s, 93 ps, 3.1%; branch 3 at q = (1/13, 1/13, 1/7), ×8, 29 cm⁻¹, 3.3 km/s, 9.4 ps, 2.1%; branch 2 at q = (1/13, 0, 1/7), ×8, 17 cm⁻¹, 2.3 km/s, 14 ps, 1.8%; branch 1 at q = (0, 0, 1/7), ×2, 9 cm⁻¹, 1.6 km/s, 92 ps, 1.7%; branch 2 at q = (0, 0, 1/7), ×2, 9 cm⁻¹, 1.6 km/s, 92 ps, 1.7%; branch 1 at q = (1/13, 0, 1/7), ×8, 12 cm⁻¹, 1.7 km/s, 24 ps, 1.6%. The modes nearest Γ also stand for the longer waves that the mesh misses, so their shares, and those of the lowest frequencies, depend on the mesh. The four-phonon rates are sampled at random, so the lifetime and share of a mode that is scattered mostly that way can be far off.", "It would be 36% higher without four-phonon scattering, the same with one isotope of each element, and 1% higher by relaxation times. Tunnelling between modes gives 18% of it, or 0.17 W/(m K), which is left out of the shares of the heat above. Our own correction for the longest sound waves, which phono3py's mesh samples poorly, gives 8% of the conductivity. In grains of 100 nm, whose walls scatter every phonon, it is 0.79 W/(m K), or 86% as much. That includes 0.17 W/(m K) of tunnelling, which was calculated again with the walls' scattering added to the modes' widths. Of the heat in those grains, tunnelling aside, half is carried below 43 cm⁻¹ and nine tenths below 124, and the lowest three branches carry 63%. With tunnelling, the conductivity within such a grain is 0.77 W/(m K) along a, 0.77 along b and 0.85 along c. Tunnelling isn't calculated again for the mean values without four-phonon scattering and with one isotope of each element, but is held at 0.17 W/(m K).", "By the fitted force constants, the lowest optical mode at Γ is 61 cm⁻¹, moving the atoms mostly perpendicular to c, with 49% of its kinetic energy on Te and 42% on Au; and the lowest mode of the waves that double the cell, at Z, is 24 cm⁻¹, moving the atoms mostly perpendicular to c, with 49% of its kinetic energy on K (39% on K2 and 10% on K1) and 44% on Te. Under 40 cm⁻¹ the fit can be off by tens of cm⁻¹, and can hide a weak instability. A mode can be low because its atoms are heavy, so these shares needn't show which atom is held most loosely.", "At 600 K its phonons are strongly damped. Heat then also shifts their frequencies, which is left out, and can change the value by a third or more.", "A separate calculation of its harmonic spectrum, by frozen waves, found no imaginary mode at its own wavevectors."]}, "run_times": {"this_property": ["Drawing of randomly displaced supercells: 1 s on 4 vCPUs (AMD EPYC).", "r²SCAN+rVV10 single point, 88 runs: from 5 s (36 atoms, 6 k-points) to 34 s (36 atoms, 12 k-points) on 16 vCPUs, summing to 26 min.", "r²SCAN+rVV10 single point, 2 runs (27 atoms, 6 k-points): 17 s each on 4 vCPUs (Intel Xeon).", "r²SCAN DFPT permittivity and Born charges with their ground state (9 atoms, 75 k-points, further k-points of its own for the field's response): 21 s on 16 vCPUs (Intel Xeon).", "phono3py and FourPhonon, phonon Boltzmann transport with three-phonon scattering and randomly sampled four-phonon processes, after a fit of force constants to given forces (9 atoms, 1,183 three-phonon q-points): 2.7 min on 16 vCPUs (AMD EPYC).", "Together these used 7.9 vCPU-hours."]}}